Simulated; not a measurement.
{"formula": "Na3BP2", "space_group": "P2_1/c", "property": "electric field gradients and quadrupole couplings", "method": {"name": "r²SCAN", "program": "dft", "known_error": "In our tests on 74 crystals, 83 quadrupole couplings of various elements lay typically 10% from the measured ones, and within 25% four times in five, though small ones can be far off."}, "notes": ["The gradients are for atoms at rest. Vzz is the tensor's principal value of largest size. A coupling is the size of eQVzz/h, for the isotope's tabulated quadrupole moment Q (Stone, IAEA, INDC(NDS)-0833, 2021). A site's number counts its element's sites in the structure's order.", "The remaining notes are on the crystal's structure and ground state.", "The gap in r²SCAN is typically 20 to 30% too narrow, by our tests."], "caution": "Some of these results are doubtful; see the notes after them.", "structure": {"cell": {"a": 6.97, "b": 9.227, "c": 9.112, "beta": 110.91}, "sites": [["Na", "4e", 0.2226, 0.0258, 0.3898], ["Na", "4e", 0.2417, 0.0676, 0.9761], ["Na", "4e", 0.2628, 0.7144, 0.1823], ["B", "4e", 0.226, 0.1715, 0.6821], ["P", "4e", 0.002, 0.7241, 0.3644], ["P", "4e", 0.4475, 0.0605, 0.732]], "relaxed_in": "r²SCAN", "starting_structure": "a measured one from the Crystallography Open Database"}, "values": {"sites": {"Na1": {"Vzz_1e21_V_per_m2": -0.78, "asymmetry": 0.31, "isotope": "23Na", "quadrupole_coupling_size_MHz": 1.97, "highest_NQR_line_MHz": 1.0}, "Na2": {"Vzz_1e21_V_per_m2": -0.91, "asymmetry": 0.84, "isotope": "23Na", "quadrupole_coupling_size_MHz": 2.29, "highest_NQR_line_MHz": 1.27}, "Na3": {"Vzz_1e21_V_per_m2": 0.41, "asymmetry": 0.42, "isotope": "23Na", "quadrupole_coupling_size_MHz": 1.04, "highest_NQR_line_MHz": 0.537}, "B": {"Vzz_1e21_V_per_m2": -3.04, "asymmetry": 0.06, "Vzz_axis": "towards a neighbouring P", "isotope": "11B", "quadrupole_coupling_size_MHz": 2.98, "highest_NQR_line_MHz": 1.49}, "P1": {"Vzz_1e21_V_per_m2": -0.86, "asymmetry": 0.86}, "P2": {"Vzz_1e21_V_per_m2": 1.39, "asymmetry": 0.17}}}, "ground_state": {"method": "r²SCAN", "program": "dft", "energy_above_hull_meV_per_atom": 6, "magnetic_order": "none"}, "notes_on_the_results": {"notes": ["Among the atoms of B, Vzz lies along 2 different directions.", "By Löwdin's projections, B's p orbital along the axis of Vzz holds 1.00 electrons, and the two across it 0.77 each on average. These counts move charge from anions to cations, so they compare only between sites with like neighbours, and to about 0.03 electron. In our tests such counts followed large changes of a gradient, but not always those of about 10%.", "Where the asymmetry is near 1, Vzz's sign and axis say little.", "The remaining notes are on the crystal's structure and ground state.", "An estimate puts this formula's other structure higher. It rests on a stored DFT result in the DFT code's r²SCAN+rVV10, shifted by a fit to the scale of the DFT code's r²SCAN. Only the shift depends on a structure that a learned potential relaxed."]}, "run_times": {"this_property": ["r²SCAN single point with electric field gradients (24 atoms, 72 k-points): 9 s on 16 vCPUs (AMD EPYC).", "r²SCAN single point (24 atoms, 72 k-points): 13 s on 16 vCPUs (AMD EPYC).", "Together these used 5.9 vCPU-minutes."]}}